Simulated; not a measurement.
{"molecule": "SiH(OH)2", "what": "The cross section and rate for the ionisation of hydridodihydroxosilicon by electrons, with its polarisability, in the gas", "formula": "H3O2Si", "ligands": {"OH": "hydroxo"}, "about": "Each species is calculated as one molecule in vacuum, in its lowest form found. Molecules are chosen to fill series, and some have never been made.", "series": ["The ions of MH(OH)2, in the gas", "The ions of Si(OH)2X, in the gas", "The ions of SiHX2, in the gas", "The ions of SiHₙ(OH)2, in the gas", "The ions of SiH₃₋ₙ(OH)ₙ, in the gas", "The ions of SiH(OH)ₙ, in the gas"], "method": {"structure": "The lowest form found of the neutral, a doublet, from starts that the learned potential OrbMol-v2 proposed. It was relaxed in ωB97X-D3(BJ), in PySCF.", "cross_section": "The binary-encounter-Bethe (BEB) model of Kim and Rudd (Phys. Rev. A 50, 3954), a formula with no fitted constant, on the binding and kinetic energies of Hartree–Fock orbitals from PySCF 2.15.1. Those are in def2-TZVP. The level with the largest share (97%) of the orbital that ωB97X-D3(BJ)'s ion lacks is moved to ωB97M-V's vertical ionisation energy, as is any that lies above that, and the others keep Hartree–Fock's energies, which are often too deep. The rates depend strongly on those levels, so they're rougher than the peak. It's the total over all the ions that a collision gives, but leaves out excitation followed by autoionisation. Orbitals of like energies are listed together. Atoms beyond Ne have that basis uncontracted, and SBKJC core potentials, after Huo and Kim (Chem. Phys. Lett. 319, 576). Ionisation from those cores is left out.", "on_G₀W₀'s_levels": "The same sum, on ωB97X-D3(BJ)'s orbitals in that basis, with their binding energies from PySCF's G₀W₀ (density-fitted, by analytic continuation), and with no level moved. Each estimates a band of the photoelectron spectrum, without spin–orbit coupling, though beyond about 20 eV a real band often breaks up into satellites. Levels that DFT puts deeper than 40 eV only keep DFT's energies, and are marked so. A level's make-up is Löwdin's, in the free atoms' orbitals. Each spin has levels of its own, which only roughly stand for the ion's multiplets.", "dipole_and_polarisability": "ωB97M-V without its VV10 term, in PySCF, with all electrons in x2c-TZVPPall and diffuse functions. The polarisability is the electronic part alone, from the dipole in small static fields."}, "checks_against_measurements": ["On 13 measured peak cross sections of main-group molecules (etchants, CO2 and halides of Si, Ga, Ge and Sn), BEB on Hartree–Fock's levels is off by a mean of 1.54 Å² (20.6%), and it misses the limits that were set beforehand (20% in values, 50% in their differences, and 85% of those with the right sign). Its mean signed error is -9.8%, and its largest is 3.71 Å². Its differences between related molecules are 38% off, and 10 of the 11 that are clearly not zero have the right sign. On those 13, BEB on G₀W₀'s levels is off by 22.7%, and misses the limits too. On 7 more (alcohols, oxides of nitrogen and C2H2), which are too few to judge, the two are off by 12.5% and 20.6%, or 16.1% and 19.5% with a rough value for SiMe4.", "The rates, and the cross sections away from the peak, aren't checked.", "On 240 measured photoelectron bands up to 20 eV, of 50 small closed-shell molecules with no metal (matched in order), G₀W₀ is off by a mean of 0.24 eV (1.6%) and at most 1.0 eV, which passes the limit of 3% that was set beforehand. On 58 measured first bands of closed shells, many with heavy atoms, G₀W₀ is off by a mean of 0.15 eV (1.3%) and at most 0.5 eV, which passes the limit of 3% that was set beforehand. Radicals' aren't checked.", "On 16 measured polarisabilities (of hydrides, halides, three metallocenes and OsO4), ωB97M-V is off by a mean of 0.31 Å³ (3.6%), which passes the limit of 6% that was set beforehand, as do its trends. It had no case like this one, so this counts as unchecked."], "vertical_ionisation_energy_eV": {"ωB97M-V": 8.01, "PBE0-D3(BJ)": 8.22, "r²SCAN-D4": 8.19, "B2GP-PLYP-D3(BJ)": 8.13, "CCSD(T)": 8.13}, "Hartree–Fock_orbitals_[binding_eV,kinetic_eV,electrons]": [[9.0, 24.6, 1, "moved to the ionisation energy"], [13.3, 37.3, 1], [13.9, 45.7, 1], [14.0, 56.6, 1], [14.5, 56.3, 2], [15.0, 52.1, 1], [15.4, 54.6, 1], [15.9, 47.5, 2], [16.8, 45.5, 1], [19.2, 50.3, 2], [20.9, 40.0, 2], [36.5, 71.7, 3], [37.1, 69.4, 1], [559.5, 794.4, 4]], "BEB_cross_section_Å²": {"10 eV": 0.267, "12 eV": 0.515, "15 eV": 0.924, "20 eV": 2.19, "30 eV": 4.29, "50 eV": 6.13, "70 eV": 6.65, "100 eV": 6.63, "200 eV": 5.46, "500 eV": 3.3, "1000 eV": 2.02}, "its_peak": {"eV": 82, "Å²": 6.71}, "BEB_rate_coefficient_for_Maxwellian_electrons_m³_per_s": {"kT = 2 eV": {"value": 2.8e-16, "with_the_methods'_highest_and_lowest_ionisation_energies": [2.5e-16, 2.8e-16]}, "kT = 3 eV": {"value": 1.7e-15, "with_the_methods'_highest_and_lowest_ionisation_energies": [1.5e-15, 1.7e-15]}, "kT = 5 eV": {"value": 9e-15, "with_the_methods'_highest_and_lowest_ionisation_energies": [8.5e-15, 9e-15]}, "kT = 10 eV": {"value": 4.4e-14, "with_the_methods'_highest_and_lowest_ionisation_energies": [4.3e-14, 4.4e-14]}}, "on_G₀W₀'s_levels": {"G₀W₀_levels_[binding_eV,kinetic_eV,electrons,make-up]": [[8.4, 27.2, 1, "45% Si 3p, 21% O 2p"], [12.4, 51.1, 1, "75% O 2p"], [12.7, 55.1, 2, "84% O 2p"], [13.1, 59.1, 1, "92% O 2p"], [13.2, 51.9, 1, "76% O 2p"], [13.7, 53.9, 1, "77% O 2p"], [14.1, 52.3, 1, "80% O 2p"], [14.4, 46.4, 1, "70% O 2p"], [14.8, 40.7, 1, "51% O 2p, 20% H 1s"], [15.3, 40.6, 1, "48% O 2p"], [18.0, 51.7, 2, "73% O 2p"], [19.5, 39.4, 2, "62% O 2p, 20% Si 3s"], [31.6, 72.2, 3, "73% O 2s"], [32.1, 69.3, 1, "70% O 2s"], [523.1, 793.8, 4, "100% O 1s", "DFT's"]], "BEB_cross_section_Å²": {"10 eV": 0.186, "12 eV": 0.405, "15 eV": 1.03, "20 eV": 2.55, "30 eV": 4.85, "50 eV": 6.86, "70 eV": 7.4, "100 eV": 7.33, "200 eV": 6.0, "500 eV": 3.61, "1000 eV": 2.21}, "its_peak": {"eV": 80, "Å²": 7.44}, "BEB_rate_coefficient_for_Maxwellian_electrons_m³_per_s": {"kT = 2 eV": 2.4e-16, "kT = 3 eV": 1.6e-15, "kT = 5 eV": 9.7e-15, "kT = 10 eV": 5e-14}, "agreement": "Its first level, at 8.37 eV, is 4% above ωB97M-V's vertical ionisation energy. Its peak is 11% above that on Hartree–Fock's levels, and its rate at kT = 3 eV is 2% below theirs."}, "in_ωB97M-V": {"dipole_moment_D": 1.78, "mean_polarisability_Å³": 6.0}, "atoms_in_ωB97X-D3(BJ)_Å": "Si 0.000 0.000 0.000; H -0.092 -1.472 0.242; O 1.368 0.461 0.789; H 1.498 1.401 0.935; O -1.265 0.819 0.688; H -2.081 0.876 0.185", "run_times": ["ωB97X-D3(BJ) relaxations of a neutral species, with its vibrations, and its single points in four functionals and with spin–orbit coupling, and its ions at that structure, its Hartree–Fock orbitals and its dipole in small fields, in PySCF (6 atoms): 270 s on 4 vCPUs (Intel Xeon).", "ωB97X-D3(BJ) single points of a neutral and its cation, with the neutral's Hartree–Fock orbitals and G0W0 levels, in PySCF (6 atoms): 25 s on 4 vCPUs (Intel Xeon)."]}